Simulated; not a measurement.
{"formula": "Fr2CuO2", "space_group": "I4/mmm", "property": "band gap", "method": {"name": "HSE06, without phonons or spin–orbit coupling", "program": "dft"}, "notes": ["HSE06 exaggerates a metal's splitting of the spins, and can make a half-metal of one that really has no such gap, or no moments.", "The calculation keeps the crystal's symmetry, so it could miss a gap that needs orbitals or charges to order, or atoms to pair.", "The remaining notes are on the crystal's structure and ground state.", "Nearly all the compounds of Fr from which the hull is built are copies of like elements' compounds, so a missing competing phase is likelier than usual.", "r²SCAN binds monovalent Cu in oxides too weakly against divalent Cu and the metal, by about 0.1 eV for each Cu atom in our test against measurement. So it makes Cu₂O unstable against CuO and Cu, though the real one is stable.", "Without a U, r²SCAN+rVV10 can turn an insulating oxide or halide with moments into a metal.", "r²SCAN+rVV10 can give a metal moments that are too large, or that the real one lacks, and can choose the wrong order."], "caution": "Some of these results are doubtful; see the notes after them.", "structure": {"cell": {"a": 4.38, "c": 13.868}, "sites": [["Fr", "4e", 0, 0, 0.3473], ["Cu", "2a", 0, 0, 0], ["O", "4e", 0, 0, 0.1239]], "relaxed_in": "r²SCAN+rVV10", "starting_structure": "a guess, made by putting other elements into another crystal's structure, with its cell estimated from like compounds, by learned potentials and a fit to DFT's volumes"}, "values": {"band_gap_eV": 0.0, "gap_of_one_spin_eV": 3.94, "sizes_of_the_largest_moments_within_atomic_spheres_μB": {"Cu": 0.36, "O": 0.32}}, "ground_state": {"method": "r²SCAN+rVV10", "program": "dft", "energy_above_hull_meV_per_atom": 51, "band_gap_eV": 0.0, "band_gap_with_spin_orbit_eV": 0.0, "magnetic_order": "ferromagnetic", "kind_of_order_is_decided_in_this_method": false}, "notes_on_the_results": {"notes": ["It is a half-metal in HSE06: the majority spin has a gap of 3.94 eV, with the Fermi level about 1.4 eV above the gap's lower edge.", "In r²SCAN+rVV10 it is a half-metal too.", "The remaining notes are on the crystal's structure and ground state.", "The magnetic order is undecided, since the lowest states are too close to rank with confidence."], "on_the_method": {"known_error": "In our tests HSE06 and r²SCAN disagreed on which magnets are half-metals, as on Co₂MnSi and Co₂FeSi, and we have no test of one spin's gap against measurement."}}, "run_times": {"this_property": ["HSE06 single point with band energies, 2 runs (5 atoms, 147 k-points, bands at 4 k-points, spin-polarised): 4.6 to 9.4 min each on 16 vCPUs.", "PBEsol+U single point, 3 runs (5 atoms, 32 k-points, spin-polarised): 4 to 6 s each on 4 vCPUs, summing to 14 s.", "PBEsol+U search for the lowest filling of the orbitals (5 atoms, 32 k-points, spin-polarised, light settings): 16 s on 4 vCPUs (Intel Xeon).", "Together these used 3.7 vCPU-hours."]}}